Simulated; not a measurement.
{"formula": "Pr3ReO8", "space_group": "P2_1/c", "property": "electric field gradients and quadrupole couplings", "method": {"name": "r²SCAN", "program": "our DFT code", "known_error": "In our tests on 74 crystals, 83 quadrupole couplings of various elements lay typically 10% from the measured ones, and within 25% four times in five, though small ones can be far off."}, "notes": ["The gradients are for atoms at rest. Vzz is the tensor's principal value of largest size. A coupling is the size of eQVzz/h, for the isotope's tabulated quadrupole moment Q (Stone, IAEA, INDC(NDS)-0833, 2021). A site's number counts its element's sites in the structure's order. The gradients are calculated with harder PAW data than usual, which can change the gradients at elements other than Re by about a tenth.", "Spin–orbit coupling is left out, which can move the gradients at and beside Re. In our tests it moved some heavy elements' by next to nothing, and Bi's in Bi₂Se₃ by over half.", "Any hyperfine field from the 4f moments of Pr is left out.", "The remaining notes are on the crystal's structure and ground state.", "Pr is calculated as trivalent, with its 4f electrons held in the core, so their moment and levels are left out. Its PAW file is pslibrary's, regenerated with an added f projector that was set by agreement with VASP.", "Pr's filled 4f level can really lie above the anions' bands, and narrow the gap greatly.", "The gap in r²SCAN is usually too narrow, unless a real 4f level lies inside it.", "The ground state's values with spin–orbit coupling are our DFT code's without it, plus the changes that VASP finds in r²SCAN, since our DFT code can't add it with our PAW files that hold 4f electrons in the core."], "caution": "Some of these results are doubtful; see the notes after them.", "values": {"sites": {"Pr1": {"Vzz_1e21_V_per_m2": null}, "Pr2": {"Vzz_1e21_V_per_m2": null}, "Pr3": {"Vzz_1e21_V_per_m2": null}, "Re": {"Vzz_1e21_V_per_m2": 11.0, "asymmetry": 0.28, "Vzz_axis": "at 81° to its shortest bond (to O)", "isotope": "187Re", "quadrupole_coupling_size_MHz": 518, "highest_NQR_line_MHz": 153}, "O1": {"Vzz_1e21_V_per_m2": 2.62, "asymmetry": 0.31, "isotope": "17O", "quadrupole_coupling_size_MHz": 1.62, "highest_NQR_line_MHz": 0.477}, "O2": {"Vzz_1e21_V_per_m2": 1.4, "asymmetry": 0.54, "isotope": "17O", "quadrupole_coupling_size_MHz": 0.868, "highest_NQR_line_MHz": 0.248}, "O3": {"Vzz_1e21_V_per_m2": -2.14, "asymmetry": 0.85, "isotope": "17O", "quadrupole_coupling_size_MHz": 1.32, "highest_NQR_line_MHz": 0.359}, "O4": {"Vzz_1e21_V_per_m2": -0.91, "asymmetry": 0.97, "isotope": "17O", "quadrupole_coupling_size_MHz": 0.565, "highest_NQR_line_MHz": 0.15}, "O5": {"Vzz_1e21_V_per_m2": -1.42, "asymmetry": 0.88, "isotope": "17O", "quadrupole_coupling_size_MHz": 0.881, "highest_NQR_line_MHz": 0.238}, "O6": {"Vzz_1e21_V_per_m2": -3.51, "asymmetry": 0.04, "isotope": "17O", "quadrupole_coupling_size_MHz": 2.17, "highest_NQR_line_MHz": 0.652}, "O7": {"Vzz_1e21_V_per_m2": -1.41, "asymmetry": 0.8, "isotope": "17O", "quadrupole_coupling_size_MHz": 0.874, "highest_NQR_line_MHz": 0.239}, "O8": {"Vzz_1e21_V_per_m2": 2.73, "asymmetry": 0.77, "isotope": "17O", "quadrupole_coupling_size_MHz": 1.69, "highest_NQR_line_MHz": 0.465}}}, "structure": {"cell": {"a": 7.51, "b": 6.207, "c": 15.036, "beta": 110.52}, "sites": [["Pr", "4e", 0.0987, 0.2394, 0.2003], ["Pr", "4e", 0.1614, 0.2041, 0.4467], ["Pr", "4e", 0.3968, 0.6886, 0.334], ["Re", "4e", 0.3205, 0.7449, 0.091], ["O", "4e", 0.0976, 0.701, 0.9849], ["O", "4e", 0.1456, 0.0279, 0.8391], ["O", "4e", 0.1719, 0.658, 0.1676], ["O", "4e", 0.1834, 0.5279, 0.8269], ["O", "4e", 0.2536, 0.0376, 0.0954], ["O", "4e", 0.373, 0.0456, 0.5907], ["O", "4e", 0.4714, 0.7014, 0.5226], ["O", "4e", 0.476, 0.2056, 0.7926]], "relaxed_in": "r²SCAN", "starting_structure": "a measured one from the Crystallography Open Database"}, "ground_state": {"method": "r²SCAN", "program": "our DFT code", "energy_above_hull_meV_per_atom": 0, "magnetic_order_without_4f_moments": "none"}, "notes_on_the_results": {"notes": ["In 10²¹ V/m², Vzz comes out as +9.3 (asymmetry 0.59) at Pr1, −17.3 (asymmetry 0.20) at Pr2 and −18.8 (asymmetry 0.61) at Pr3. That isn't given as a value, since the 4f electrons are frozen as a round shell, which leaves out their own gradient.", "By Löwdin's projections, Re's d orbitals hold 4.49 electrons, and dxy + dx²−y² − (dxz + dyz)/2 − dz² is +0.03, with z along the axis of Vzz. These counts move charge from anions to cations, so they compare only between sites with like neighbours, and to about 0.03 electron. A positive imbalance makes Vzz more positive, but uneven p orbitals, which aren't counted, often outweigh it.", "Where the asymmetry is near 1, Vzz's sign and axis say little.", "The remaining notes are on the crystal's structure and ground state.", "Learned potentials relaxed some other structures of this formula and put them higher, and DFT didn't calculate them, so one may still be lower."]}, "run_times": {"this_property": ["Our DFT code, r²SCAN single point with electric field gradients (48 atoms, 60 k-points, 800 eV cutoff): 72 s on 16 vCPUs (AMD EPYC).", "Our DFT code, r²SCAN single point (48 atoms, 60 k-points): 50 s on 16 vCPUs (AMD EPYC).", "Together these used 33 vCPU-minutes."]}}